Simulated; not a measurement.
{"reaction": "CCl4 → CCl3 + Cl", "what": "Loss of Cl from carbon tetrachloride as a radical, in the gas", "about": "Each species is calculated as one uncharged molecule in vacuum, in its lowest form found, whatever its form in a real solid, liquid or vapour. Molecules are chosen to fill series, and some have never been made.", "series": ["Loss of Cl from MCl4 as a radical, in the gas", "Loss of X from CCl3X as a radical, in the gas", "Loss of X from CX4 as a radical, in the gas", "Loss of Cl from CCl3Z as a radical, in the gas", "Loss of Cl from CClZ3 as a radical, in the gas", "Loss of Cl from CClₙF₄₋ₙ as a radical, in the gas", "Loss of Cl from CClₙH₄₋ₙ as a radical, in the gas", "Loss of Cl from CClₙ as a radical, in the gas"], "method": {"program": "The DFT code, in Gaussian basis sets, with all electrons and scalar relativity (X2C).", "structures": "Shapes, conformers and spins were searched with the learned potential OrbMol-v2. The lowest few of each spin were then relaxed in PBE0-D3(BJ), which also gave the harmonic vibrations. That used x2c-TZVPPall on C and H, and the energies' basis on other atoms.", "energies": "Single points on those structures, each with a search for lower electronic states, in x2c-TZVPPall (quadruple zeta from K on) with added diffuse functions, and with no counterpoise correction. Open shells are unrestricted, and so is a singlet where that lowers it. Each species has the spin that is lowest in ωB97M-V, which is the main method. ωB97M(2) is a double hybrid.", "CCSD(T)": "On restricted Hartree–Fock orbitals, in x2c-TZVPPall, plus MP2's change on going to x2c-QZVPPall with added diffuse functions. Hf to Hg instead have cc-pwCVTZ-PP and cc-pwCVQZ-PP, with core potentials. The valence is correlated, with any shells just under it, and the rest is frozen. It isn't extrapolated to a complete basis.", "thermal_terms": "An ideal gas at 1 bar, of rigid rotors with PBE0-D3(BJ)'s unscaled harmonic vibrations. The entropy of modes under about 100 cm⁻¹ is damped by Grimme's formula. Only one conformer counts, so entropies and free energies of floppy molecules are rough. All the methods share these terms, and the spin–orbit shift.", "charges_and_bond_orders": "Intrinsic charges and spin populations come from the DFT code's own form of intrinsic atomic orbitals, and bond orders are Wiberg–Mayer indices in similar orbitals.", "spin_orbit_coupling": "Only degenerate radicals' first-order lowering is counted, from their PBE0 orbitals, or for a free atom from the DFT code's built-in PBE atom."}, "check_against_measurements": "On 36 measured main-group bond enthalpies (nearly all to H, halogens or alkyls, and none of them to Ga or In), ωB97M-V is off by a mean of 10 kJ/mol (3.1%), and passes the marks that were set beforehand. Its changes between like molecules are 18% off, and 40 of the 40 clear ones have the right sign. The other methods' mean errors are PBE0-D3(BJ) 4.7% on 39, r²SCAN-D4 5.4% on 39, ωB97M(2) 3.3%, CCSD(T) 3.3% on 38. Cases that the two ωB97M functionals were probably fitted to don't count for those.", "check_of_the_search": "Of 139 random reactions that were searched again, with 2.5 times the effort and other random starts, 0 of 263 species and 2 of 32 saddles came out over 4 kJ/mol lower. The largest fall in a barrier was 41 kJ/mol (13%). The reaction enthalpies moved by a mean of 0.1 kJ/mol (0.04%). That leaves out 1 whose repeat hadn't ended.", "products_less_reactants": {"enthalpy_at_298_K_kJ_per_mol": {"ωB97M-V": 286.8, "PBE0-D3(BJ)": 271.6, "r²SCAN-D4": 264.8, "ωB97M(2)": 286.4, "CCSD(T)": 281.4}, "agreement": "The 5 values agree on its sign. They span 22 kJ/mol, or 8% of ωB97M-V's.", "its_parts_kJ_per_mol": {"ωB97M-V electronic energy": 293.2, "spin–orbit shift": -3.7, "PBE0-D3(BJ) zero-point energy": -6.1, "heating to 298 K": 3.3}, "PBE0-D3(BJ)_entropy_at_298_K_J_per_mol_K": 157, "ωB97M-V_Gibbs_energy_at_1_bar_kJ_per_mol": {"298 K": 240, "500 K": 208, "700 K": 176}, "D3(BJ)_dispersion's_part_of_PBE0's_value_kJ_per_mol": 7.2}, "the_broken_bond_in_PBE0-D3(BJ)": {"ligand": "Cl", "distances_Å": {"C–Cl": 1.763}, "bond_order": 0.99, "relaxed_force_constant_N_per_m": 270, "ligand's_intrinsic_charge_e": 0.0, "ligand's_Bader_charge_e": -0.13, "electronic_energy_to_part_the_unrelaxed_fragments_kJ_per_mol": 312, "their_relaxation_afterwards_kJ_per_mol": {"the rest": -34, "the ligand": 0}}, "ceilings_on_the_rate": {"method": "A rough ceiling, as no path was searched: the equilibrium constant, times the rate at which the two products would rejoin if every collision of hard spheres 5 Å across did so, and at most kT/h. A barrier to rejoining, a change of spin or the need to line up makes the real rate lower, perhaps by powers of ten. It's the forward rate alone, in the high-pressure limit, so a small molecule at a reactor's pressure can be far slower, and a surface far faster. The rates aren't checked against measurements, and an error of 10 kJ/mol changes one 8-fold at 300 °C. The methods share their entropies, whose error can be tenfold too, and isn't in the spread.", "200 °C": {"log10_of_the_rate_per_s": {"ωB97M-V": -13.6, "PBE0-D3(BJ)": -11.9, "r²SCAN-D4": -11.1, "ωB97M(2)": -13.5, "CCSD(T)": -13.0}, "spread_across_methods_in_powers_of_ten": 2.4, "in_ωB97M-V": {"set_by": "the products' parting", "ΔH_kJ_per_mol": 287, "log10_of_the_prefactor_of_exp(−ΔH/RT)_per_s": 18.1}}, "300 °C": {"log10_of_the_rate_per_s": {"ωB97M-V": -8.1, "PBE0-D3(BJ)": -6.7, "r²SCAN-D4": -6.1, "ωB97M(2)": -8.0, "CCSD(T)": -7.6}, "spread_across_methods_in_powers_of_ten": 2.0, "in_ωB97M-V": {"set_by": "the products' parting", "ΔH_kJ_per_mol": 287, "log10_of_the_prefactor_of_exp(−ΔH/RT)_per_s": 18.1}}, "400 °C": {"log10_of_the_rate_per_s": {"ωB97M-V": -4.2, "PBE0-D3(BJ)": -3.1, "r²SCAN-D4": -2.5, "ωB97M(2)": -4.2, "CCSD(T)": -3.8}, "spread_across_methods_in_powers_of_ten": 1.7, "in_ωB97M-V": {"set_by": "the products' parting", "ΔH_kJ_per_mol": 287, "log10_of_the_prefactor_of_exp(−ΔH/RT)_per_s": 18.0}}}, "species": [{"species": "CCl4", "name": "carbon tetrachloride", "formula": "CCl4", "spin": "singlet", "starts_relaxed": {"by the learned potential": 16, "by DFT, until clearly higher": 3}, "in_PBE0-D3(BJ)": {"bonds_to_the_centre": [{"ligand": "Cl", "count": 4, "distances_Å": {"C–Cl": 1.763}, "bond_order": 0.99, "relaxed_force_constant_N_per_m": 270, "ligand's_intrinsic_charge_e": 0.0}], "angles_degrees": {"Cl–C–Cl": [109]}, "centre's_charge_e": {"intrinsic": 0.01, "Bader": 0.51}, "dipole_moment_D": 0.0, "highest_filled_level_eV": -9.08, "orbital_gap_eV": 7.44, "zero_point_energy_kJ_per_mol": 25.2, "entropy_at_298_K_J_per_mol_K": 310, "strongest_harmonic_infrared_bands_[cm⁻¹,km/mol]": [[787, 461]], "atoms_Å": "C 0.000 0.000 0.000; Cl -1.272 -0.089 -1.218; Cl -0.598 0.873 1.411; Cl 1.395 0.847 -0.668; Cl 0.474 -1.630 0.475"}}, {"species": "CCl3", "name": "carbon trichloride", "formula": "CCl3", "spin": "doublet", "⟨S²⟩_in_ωB97M-V": 0.754, "starts_relaxed": {"by the learned potential": 16, "by DFT, until clearly higher": 3}, "in_PBE0-D3(BJ)": {"bonds_to_the_centre": [{"ligand": "Cl", "count": 3, "distances_Å": {"C–Cl": 1.7}, "bond_order": 1.13, "relaxed_force_constant_N_per_m": 348, "ligand's_intrinsic_charge_e": 0.06}], "angles_degrees": {"Cl–C–Cl": [117]}, "centre's_charge_e": {"intrinsic": -0.17, "Bader": 0.38}, "centre's_intrinsic_spin_population": 0.76, "dipole_moment_D": 0.09, "highest_filled_level_eV": -6.47, "orbital_gap_eV": 3.98, "zero_point_energy_kJ_per_mol": 19.1, "entropy_at_298_K_J_per_mol_K": 302, "strongest_harmonic_infrared_bands_[cm⁻¹,km/mol]": [[922, 336]], "atoms_Å": "C 0.000 0.000 0.000; Cl -1.541 -0.713 0.072; Cl 0.753 0.385 1.475; Cl 0.338 0.998 -1.334"}}, {"species": "Cl", "name": "chlorine atom", "formula": "Cl", "smiles": "[Cl]", "spin": "doublet", "⟨S²⟩_in_ωB97M-V": 0.752}], "run_times": ["search over shapes, conformers and spins, with the learned potential OrbMol-v2, 2 runs (4 to 5 atoms): 14 to 20 s each on 4 vCPUs (AMD EPYC).", "PBE0-D3(BJ) relaxations and vibrations, in the DFT code, 3 runs (1 to 5 atoms): 5 to 127 s each on 4 vCPUs (AMD EPYC, Intel Xeon).", "single points in four functionals, with PBE0's charges and bond orders, in the DFT code, 3 runs (1 to 5 atoms): 7 to 37 s each on 4 vCPUs (AMD EPYC, Intel Xeon).", "CCSD(T) in a triple-zeta basis, and MP2 in a quadruple-zeta one, in the DFT code, 2 runs (4 to 5 atoms): 29 to 30 s each on 8 vCPUs (AMD EPYC).", "CCSD(T) in a triple-zeta basis, and MP2 in a quadruple-zeta one, in the DFT code (1 atoms): 4 s on 4 vCPUs (AMD EPYC).", "PBE0-D3(BJ) single points of the two unrelaxed fragments, in the DFT code (4 atoms): 7 s on 4 vCPUs (AMD EPYC)."]}